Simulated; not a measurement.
{"material": "P6/mmm NbAu₂(10-10) on Fm-3m NiSi₂(110)", "family": "joints between two conductors", "design": {"substrate": "NiSi2", "film": "NbAu2", "fit": 1}, "method": "One abrupt interface between two stoichiometric slabs in vacuum, at 0 K, with the film strained to the substrate. Indices are on the axes of each space group's standard setting. Each crystal was relaxed beforehand in r²SCAN+rVV10 in VASP. The learned potential PET-MAD ranked its faces and endings, and with D3 chose the arrangement, and but for magnetic metals and some other magnets set the film's thinning and inner displacements and each slab's far face, which DFT holds as they are. r²SCAN+rVV10 in our DFT code (PAW, 480 eV, dipole correction) relaxed up to 6 Å on each side of the interface, and the same atoms of each slab alone, for up to three pairs of endings. The values are those of the pair with the highest work of separation less the cost of its two cuts, which is the potential's less what the bare slabs gain in DFT.", "check_against_measurements": {"summary": "The works were compared with published values for 30 pairs. The 6 pairs of solid elements, whose values rest on estimated surface energies, were 0.27 J/m² off (root mean square), but the 24 of a metal on a carbide, nitride or boride, mostly measured as liquid drops and then raised by 28% (the median by which the solid metals' calculated surface energies exceed their liquids' measured surface tensions), were 1.3 J/m² too high on average, and their differences hardly beat predicting none (1.15 against 1.26 J/m²). The work functions of 41 faces, nearly all of elements, were 0.31 eV off, and 0.11 eV too low on average. Works between other compounds, and the distance, are unchecked. About a fifth of the library was added after this comparison: most of its magnets, ordered alloys and semimetals, every crystal of over 24 atoms, and those with Pr, Nd or a noble gas.", "properties": {"work of separation": {"bar": "missed, with an error in a change of 1.18 J/m², against a bar of 0.45 and 1.44 for predicting no change", "least_change_taken_as_resolved": "1.45 J/m²"}, "contact potential": {"bar": "missed, with an error in a change of 0.41 eV, against a bar of 0.30 and 0.82 for predicting no change", "least_change_taken_as_resolved": "0.45 eV"}}}, "warnings": ["Nothing tests how far the two crystals would react in time, or whether this interface could be grown. Other faces, endings or oxygen contents can give very different values."], "substrate": {"formula": "NiSi2", "space_group": "Fm-3m", "lattice_lengths_A": [5.375, 5.375, 5.375], "face": "(110)", "cells_in_the_ending": 1, "outer_planes_before_relaxing": "NiSi₂, NiSi₂ at 1.9 Å", "on_the_relaxed_bare_face": "each element's outermost atom lies at a depth of 0.0 Å for Si and 0.1 Å for Ni", "bare_work_function_eV": 4.7}, "film": {"formula": "NbAu2", "space_group": "P6/mmm", "lattice_lengths_A": [4.65, 4.65, 2.733], "face": "(10-10)", "cells_in_the_ending": 1, "outer_planes_before_relaxing": "Nb, Au at 1.3 Å, Au at 2.7 Å", "on_the_relaxed_bare_face": "each element's outermost atom lies at a depth of 0.0 Å for Nb and 0.9 Å for Au", "note": "The lattice lengths are the unstrained crystal's, and the bare levels the strained film's.", "bare_work_function_eV": 4.09}, "fit": "8 cells of NbAu₂(10-10) on 5 of NiSi₂(110), with [1-213] along [001], in 102.1 Å² and 177 atoms; the film is strained by +1.2% and −0.8% in the plane and +0.0% along its normal", "values": {"work_of_separation_J_per_m2": 3.56, "shortest_distance_across_A": 2.45, "contact_potential_eV": -0.61}, "standard_errors": {}, "definitions": {"work_of_separation_J_per_m2": "The energy to part the interface into two relaxed slabs, with the film still strained.", "shortest_distance_across_A": "The shortest distance between an atom of the substrate and one of the film.", "contact_potential_eV": "The film's work function less the substrate's, on the bare faces that join."}, "search": ["the learned potential PET-MAD, with D3's dispersion, relaxed 30 placings of 3 pairs of endings, and has a work of separation of 3.71 J/m² for this one", "NiSi₂ ends, before relaxing and in one cell of its face, in NiSi₂, NiSi₂ at 1.9 Å", "NbAu₂ ends, before relaxing and in one cell of its face, in Nb, Au at 1.3 Å, Au at 2.7 Å"], "other_endings": ["in the same DFT with NbAu₂ ending in Au, Nb at 1.3 Å, Au at 2.7 Å, which ranks 0.75 J/m² behind: contact potential +0.70 eV and work of separation 2.66 J/m², with a bare work function of 5.40 eV for NbAu₂ and Au–Si nearest across (its joined cell's furthest atom, of Si, moved 1.26 Å; less sure, for a rearranged joined cell and the start of a reaction or of mixing)", "in the same DFT with NbAu₂ ending in Au, Au at 1.3 Å, Nb at 2.7 Å, which ranks 1.29 J/m² behind: contact potential −0.42 eV and work of separation 2.28 J/m², with a bare work function of 4.28 eV for NbAu₂ and Au–Si nearest across (its joined cell's furthest atom, of Au, moved 0.25 Å)"], "bonding": "shortest distance across 2.45 Å (Nb–Si, the film's atom first); contacts within 1.17 times their covalent radii and 0.7 Å of both atoms' shortest: Nb–Si 15.7 per nm² at 2.45–3.04 Å, Nb–Ni 9.8 per nm² at 2.49–3.20 Å", "structure": {"cell_A": [[0.0, 5.375, 0.0], [-19.002, 0.0, 0.0], [0.0, 0.0, 38.4]], "symbols": "Ni Si Si Ni Si Si Ni Si Si Ni Si Si Ni Si Si Ni Si Si Ni Si Si Ni Si Si Ni Si Si Ni Si Si Ni Si Si Ni Si Si Ni Si Si Ni Si Si Ni Si Si Ni Si Si Ni Si Si Ni Si Si Ni Si Si Ni Si Si Ni Si Si Ni Si Si Ni Si Si Ni Si Si Ni Si Si Ni Si Si Ni Si Si Ni Si Si Ni Si Si Ni Si Si Ni Si Si Ni Si Si Ni Si Si Ni Si Si Ni Si Si Au Au Nb Au Au Nb Au Au Nb Au Au Nb Au Au Nb Au Au Nb Au Au Nb Au Au Nb Au Au Nb Au Au Nb Au Au Nb Au Au Nb Au Au Nb Au Au Nb Au Au Nb Au Au Nb Au Au Nb Au Au Nb Au Au Nb Au Au Nb Au Au Nb Au Au Nb Au Au Nb Au Au Nb", "substrate_atoms": 105, "positions_from_the_learned_potential_A": [[-15.2, 0.0, 7.32], [-13.3, 1.43, 7.21], [-13.3, 3.95, 7.21], [-13.3, 2.69, 9.26], [-15.2, 4.03, 9.1], [-15.2, 1.35, 9.11], [-15.2, 0.0, 11.05], [-13.3, 1.33, 11.06], [-13.3, 4.05, 11.06], [-13.3, 2.69, 12.93], [-15.2, 4.03, 12.93], [-15.2, 1.34, 12.93], [-15.19, 5.32, 14.8], [-13.29, 1.27, 14.79], [-13.29, 3.97, 14.85], [-13.26, 2.52, 16.68], [-15.18, 3.87, 16.69], [-15.18, 1.19, 16.73], [-15.12, 5.13, 18.51], [-13.31, 1.24, 18.79], [-13.18, 3.73, 18.58], [-11.4, 0.0, 7.32], [-9.5, 1.43, 7.21], [-9.5, 3.95, 7.21], [-9.5, 2.69, 9.26], [-11.4, 4.03, 9.1], [-11.4, 1.35, 9.11], [-11.4, 0.0, 11.05], [-9.5, 1.33, 11.06], [-9.5, 4.05, 11.06], [-9.5, 2.69, 12.93], [-11.4, 4.03, 12.93], [-11.4, 1.34, 12.93], [-11.4, 5.33, 14.81], [-9.52, 1.33, 14.81], [-9.48, 4.04, 14.81], [-9.5, 2.68, 16.64], [-11.39, 3.98, 16.72], [-11.35, 1.23, 16.77], [-11.37, 5.26, 18.63], [-9.61, 1.38, 18.63], [-9.39, 3.97, 18.65], [-7.6, 0.0, 7.32], [-5.7, 1.43, 7.21], [-5.7, 3.95, 7.21], [-5.7, 2.69, 9.26], [-7.6, 4.03, 9.1], [-7.6, 1.35, 9.11], [-7.6, 0.0, 11.05], [-5.7, 1.33, 11.06], [-5.7, 4.05, 11.06], [-5.7, 2.69, 12.93], [-7.6, 4.03, 12.93], [-7.6, 1.34, 12.93], [-7.6, 0.04, 14.81], [-5.71, 1.4, 14.85], [-5.71, 4.1, 14.8], [-5.74, 2.85, 16.68], [-7.66, 4.13, 16.76], [-7.61, 1.39, 16.72], [-7.63, 0.1, 18.62], [-5.82, 1.63, 18.57], [-5.69, 4.12, 18.8], [-3.8, 0.0, 7.32], [-1.9, 1.43, 7.21], [-1.9, 3.95, 7.21], [-1.9, 2.69, 9.26], [-3.8, 4.03, 9.1], [-3.8, 1.35, 9.11], [-3.8, 0.0, 11.05], [-1.9, 1.33, 11.06], [-1.9, 4.05, 11.06], [-1.9, 2.69, 12.93], [-3.8, 4.03, 12.93], [-3.8, 1.34, 12.93], [-3.81, 0.06, 14.8], [-1.89, 1.38, 14.85], [-1.91, 4.08, 14.81], [-1.92, 2.78, 16.68], [-3.82, 4.17, 16.73], [-3.82, 1.5, 16.69], [-3.89, 0.24, 18.51], [-1.82, 1.53, 18.83], [-2.01, 4.26, 18.54], [-19.0, 0.0, 7.32], [-17.1, 1.43, 7.21], [-17.1, 3.95, 7.21], [-17.1, 2.69, 9.26], [-19.0, 4.03, 9.1], [-19.0, 1.35, 9.11], [-0.0, 0.0, 11.05], [-17.1, 1.33, 11.06], [-17.1, 4.05, 11.06], [-17.1, 2.69, 12.93], [0.0, 4.03, 12.93], [0.0, 1.34, 12.93], [-0.0, 5.37, 14.84], [-17.09, 1.29, 14.81], [-17.11, 4.0, 14.85], [-17.08, 2.58, 16.68], [-18.95, 4.01, 16.79], [-0.05, 1.35, 16.79], [-19.0, 5.37, 18.63], [-16.99, 1.12, 18.53], [-17.17, 3.83, 18.81], [-9.54, 2.69, 31.19], [-8.35, 4.7, 29.84], [-8.34, 2.01, 28.56], [-8.36, 4.7, 27.17], [-7.17, 1.34, 25.89], [-7.17, 4.01, 24.5], [-9.54, 2.68, 23.15], [-8.34, 4.72, 21.62], [-8.23, 2.13, 20.61], [-11.92, 4.03, 31.19], [-10.72, 0.66, 29.84], [-10.72, 3.36, 28.56], [-10.73, 0.67, 27.17], [-9.54, 2.68, 25.89], [-9.54, 5.37, 24.48], [-11.89, 4.07, 23.22], [-10.72, 0.63, 21.61], [-10.85, 3.23, 20.61], [-14.29, 5.37, 31.19], [-13.1, 2.01, 29.84], [-13.09, 4.7, 28.56], [-13.11, 2.01, 27.17], [-11.92, 4.02, 25.89], [-11.9, 1.35, 24.49], [-14.31, 0.02, 23.26], [-13.12, 2.06, 21.79], [-13.16, 4.83, 20.75], [-0.04, 2.69, 31.19], [-17.85, 4.7, 29.84], [-17.84, 2.01, 28.56], [-17.86, 4.7, 27.17], [-16.67, 1.34, 25.89], [-16.66, 4.04, 24.52], [-0.03, 2.69, 23.24], [-17.86, 4.73, 21.72], [-17.83, 2.06, 20.7], [-16.67, 1.34, 31.19], [-15.47, 3.35, 29.84], [-15.47, 0.67, 28.56], [-15.48, 3.35, 27.17], [-14.29, 5.37, 25.89], [-14.27, 2.7, 24.52], [-16.68, 1.37, 23.24], [-15.48, 3.41, 21.72], [-15.48, 0.78, 20.76], [-2.42, 4.03, 31.19], [-1.22, 0.66, 29.84], [-1.22, 3.36, 28.56], [-1.23, 0.67, 27.17], [-0.04, 2.68, 25.89], [-0.03, 5.37, 24.52], [-2.39, 3.99, 23.25], [-1.21, 0.64, 21.73], [-1.24, 3.31, 20.72], [-4.79, 5.37, 31.19], [-3.6, 2.01, 29.84], [-3.59, 4.7, 28.56], [-3.61, 2.01, 27.17], [-2.42, 4.02, 25.89], [-2.41, 1.33, 24.52], [-4.77, 5.34, 23.26], [-3.59, 1.95, 21.73], [-3.57, 4.59, 20.76], [-7.17, 1.34, 31.19], [-5.97, 3.35, 29.84], [-5.97, 0.67, 28.56], [-5.98, 3.35, 27.17], [-4.79, 5.37, 25.89], [-4.8, 2.66, 24.52], [-7.18, 1.3, 23.21], [-5.95, 3.3, 21.79], [-5.9, 0.55, 20.75]], "relaxed_positions_A": [[-15.2, 0.0, 7.32], [-13.3, 1.43, 7.21], [-13.3, 3.95, 7.21], [-13.3, 2.69, 9.26], [-15.2, 4.03, 9.1], [-15.2, 1.35, 9.11], [-15.2, 0.0, 11.05], [-13.3, 1.33, 11.06], [-13.3, 4.05, 11.06], [-13.3, 2.69, 12.93], [-15.2, 4.03, 12.93], [-15.2, 1.34, 12.93], [-15.2, 5.32, 14.79], [-13.3, 1.28, 14.81], [-13.3, 3.96, 14.86], [-13.28, 2.53, 16.69], [-15.18, 3.9, 16.71], [-15.19, 1.2, 16.74], [-15.11, 5.18, 18.53], [-13.28, 1.27, 18.82], [-13.2, 3.76, 18.56], [-11.4, 0.0, 7.32], [-9.5, 1.43, 7.21], [-9.5, 3.95, 7.21], [-9.5, 2.69, 9.26], [-11.4, 4.03, 9.1], [-11.4, 1.35, 9.11], [-11.4, 0.0, 11.05], [-9.5, 1.33, 11.06], [-9.5, 4.05, 11.06], [-9.5, 2.69, 12.93], [-11.4, 4.03, 12.93], [-11.4, 1.34, 12.93], [-11.4, 5.33, 14.81], [-9.52, 1.35, 14.83], [-9.49, 4.02, 14.84], [-9.51, 2.69, 16.69], [-11.41, 3.98, 16.74], [-11.37, 1.25, 16.78], [-11.4, 5.28, 18.62], [-9.6, 1.36, 18.68], [-9.41, 4.0, 18.68], [-7.6, 0.0, 7.32], [-5.7, 1.43, 7.21], [-5.7, 3.95, 7.21], [-5.7, 2.69, 9.26], [-7.6, 4.03, 9.1], [-7.6, 1.35, 9.11], [-7.6, 0.0, 11.05], [-5.7, 1.33, 11.06], [-5.7, 4.05, 11.06], [-5.7, 2.69, 12.93], [-7.6, 4.03, 12.93], [-7.6, 1.34, 12.93], [-7.61, 0.04, 14.81], [-5.71, 1.41, 14.86], [-5.71, 4.1, 14.81], [-5.73, 2.85, 16.69], [-7.64, 4.12, 16.78], [-7.6, 1.39, 16.74], [-7.62, 0.09, 18.62], [-5.81, 1.61, 18.56], [-5.73, 4.1, 18.82], [-3.8, 0.0, 7.32], [-1.9, 1.43, 7.21], [-1.9, 3.95, 7.21], [-1.9, 2.69, 9.26], [-3.8, 4.03, 9.1], [-3.8, 1.35, 9.11], [-3.8, 0.0, 11.05], [-1.9, 1.33, 11.06], [-1.9, 4.05, 11.06], [-1.9, 2.69, 12.93], [-3.8, 4.03, 12.93], [-3.8, 1.34, 12.93], [-3.8, 0.05, 14.79], [-1.89, 1.39, 14.87], [-1.91, 4.06, 14.83], [-1.93, 2.78, 16.71], [-3.82, 4.17, 16.74], [-3.83, 1.47, 16.71], [-3.91, 0.2, 18.52], [-1.85, 1.49, 18.86], [-2.02, 4.23, 18.57], [-19.0, 0.0, 7.32], [-17.1, 1.43, 7.21], [-17.1, 3.95, 7.21], [-17.1, 2.69, 9.26], [-19.0, 4.03, 9.1], [-19.0, 1.35, 9.11], [-0.0, 0.0, 11.05], [-17.1, 1.33, 11.06], [-17.1, 4.05, 11.06], [-17.1, 2.69, 12.93], [0.0, 4.03, 12.93], [0.0, 1.34, 12.93], [-0.0, 5.37, 14.85], [-17.1, 1.31, 14.83], [-17.12, 3.99, 14.87], [-17.08, 2.59, 16.7], [-18.95, 4.02, 16.82], [-0.06, 1.35, 16.82], [-19.01, 5.37, 18.65], [-17.0, 1.15, 18.56], [-17.16, 3.88, 18.86], [-9.52, 2.69, 31.27], [-8.32, 4.7, 29.92], [-8.32, 2.02, 28.63], [-8.33, 4.7, 27.24], [-7.15, 1.34, 25.96], [-7.15, 4.02, 24.54], [-9.52, 2.68, 23.25], [-8.33, 4.72, 21.74], [-8.25, 2.1, 20.69], [-11.9, 4.03, 31.27], [-10.7, 0.67, 29.92], [-10.69, 3.36, 28.63], [-10.71, 0.67, 27.24], [-9.52, 2.68, 25.96], [-9.52, 5.37, 24.54], [-11.89, 4.05, 23.28], [-10.71, 0.65, 21.74], [-10.79, 3.27, 20.69], [-14.27, 5.37, 31.27], [-13.07, 2.01, 29.92], [-13.07, 4.7, 28.63], [-13.09, 2.01, 27.24], [-11.9, 4.03, 25.96], [-11.89, 1.35, 24.54], [-14.28, 0.02, 23.32], [-13.1, 2.04, 21.83], [-13.13, 4.8, 20.78], [-0.02, 2.69, 31.27], [-17.82, 4.7, 29.92], [-17.82, 2.02, 28.63], [-17.84, 4.7, 27.24], [-16.65, 1.34, 25.96], [-16.65, 4.04, 24.57], [-0.02, 2.68, 23.31], [-17.84, 4.71, 21.79], [-17.82, 2.07, 20.76], [-16.65, 1.34, 31.27], [-15.45, 3.35, 29.92], [-15.45, 0.67, 28.63], [-15.46, 3.36, 27.24], [-14.27, 5.37, 25.96], [-14.27, 2.7, 24.56], [-16.66, 1.35, 23.31], [-15.47, 3.39, 21.83], [-15.51, 0.72, 20.81], [-2.4, 4.03, 31.27], [-1.2, 0.67, 29.92], [-1.19, 3.36, 28.63], [-1.21, 0.67, 27.24], [-0.02, 2.68, 25.96], [-0.02, 5.37, 24.56], [-2.38, 4.02, 23.31], [-1.2, 0.65, 21.8], [-1.22, 3.3, 20.76], [-4.77, 5.37, 31.27], [-3.57, 2.01, 29.92], [-3.57, 4.7, 28.63], [-3.58, 2.01, 27.24], [-2.4, 4.03, 25.96], [-2.39, 1.33, 24.57], [-4.76, 5.35, 23.32], [-3.57, 1.98, 21.83], [-3.53, 4.65, 20.81], [-7.15, 1.34, 31.27], [-5.95, 3.35, 29.92], [-5.94, 0.67, 28.63], [-5.96, 3.36, 27.24], [-4.77, 5.37, 25.96], [-4.77, 2.67, 24.56], [-7.15, 1.32, 23.28], [-5.94, 3.33, 21.83], [-5.91, 0.57, 20.78]], "largest_force_eV_per_A": 0.028}, "run_times": ["structure search with the learned potential PET-MAD and D3 (177 atoms): 291 s on 16 vCPUs (AMD EPYC).", "r²SCAN+rVV10 relaxation of a slab in our DFT code, 7 runs (72 to 177 atoms): 53 to 1,167 s each on 16 vCPUs (Intel Xeon).", "r²SCAN+rVV10 single point of a slab in our DFT code, 7 runs (72 to 177 atoms): 24 to 761 s each on 16 vCPUs (AMD EPYC, Intel Xeon)."]}